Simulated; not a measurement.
{"formula": "Bi2O2Te0.125Se0.875", "space_group": "I4/mmm", "property": "random alloy", "of": {"alloy": "Bi2O2Te1-xSex", "x": 0.875}, "method": {"name": "r²SCAN on a special quasirandom cell of 120 atoms, at 0 K and without the entropy of mixing; the gap is HSE06's without spin–orbit coupling, self-consistent on one k-point, plus what a dense mesh adds in the end members, and with degenerate band edges averaged", "program": "The DFT code, and icet 4.0 for the arrangement", "known_error": "In our tests on 56 compounds of Tl, Pb or Bi, HSE06 without spin–orbit coupling missed the measured gap by 0.5 eV on average, and was usually too wide."}, "notes": ["In our tests two codes' mixing energies differed by up to 1.3 meV per atom, which here would be 0.06 eV in the interaction parameter.", "The cell holds only 3 Te atoms, so it is a rough stand-in for a random alloy, above all for the bowing.", "Our list of phases has no other structure of this formula, so none was compared.", "Coordinates of k are in the reciprocal axes of the conventional cell."], "values": {"band_gap_eV": 0.95, "band_gap_with_spin_orbit_eV": null, "gap_type": "indirect", "valence_top_at": "near k = (0.52, 0, 0)", "conduction_bottom_at": "Γ", "gaps_to_the_conduction_edge_at_other_points_eV": {"zone-boundary point k = (0.5, 0.5, 0)": 1.3}, "bowing_at_this_x_eV": 0.41, "end_members_gaps_in_this_structure_eV": {"Bi2O2Te": 0.3, "Bi2O2Se": 1.09}, "mixing_energy_meV_per_atom": 3.1, "interaction_parameter_eV_per_shared_site": 0.142, "formation_energy_eV_per_atom": -1.033, "density_g_per_cm3": 9.43, "volume_Å3_per_atom": 18.85, "volume_above_vegards_law_percent": 0.1}, "structure": {"cell": {"a": 3.905, "c": 12.358}, "sites": [["Bi", "4e", 0, 0, 0.3515], ["O", "4d", 0, 0.5, 0.25], [{"Te": 0.125, "Se": 0.875}, "2a", 0, 0, 0]], "relaxed_in": "r²SCAN", "starting_structure": "one between the relaxed Bi2O2Te and Bi2O2Se, both begun in the structure of Bi2O2Te, which is a calculated one from the Materials Project"}, "ground_state": {"method": "r²SCAN", "program": "dft", "energy_above_hull_meV_per_atom": 3}, "notes_on_the_results": {"notes": ["The gap with spin–orbit coupling has no value, since an end member's gap in r²SCAN is too narrow for the coupling's change to be told. Taken as it stands, the coupling's change of −0.25 eV would give 0.70 eV.", "The structure is the supercell's average, in Bi2O2Te's symmetry, and the atoms lie up to 0.06 Å from its sites. A learned potential took the relaxation's first steps, and DFT finished it.", "The formation energy is relative to rhombohedral Bi, O₂ molecules, trigonal Se and trigonal Te."]}, "run_times": {"this_property": ["r²SCAN single point, 7 runs (5 atoms): from 3 s (147 k-points) to 9 s (192 k-points) on 4 vCPUs (AMD EPYC), summing to 42 s.", "r²SCAN relaxation, 4 runs (5 atoms): from 7 s (200 k-points, 5 steps) to 9 s (400 k-points, 3 steps) on 4 vCPUs (AMD EPYC), summing to 32 s.", "r²SCAN relaxation (120 atoms, 2×2×2 k-mesh, 5 steps): 2.9 min on 16 vCPUs (AMD EPYC).", "r²SCAN single point with band energies, 6 runs (5 atoms): from 5 s (24 k-points, bands at 6 k-points) to 9 s (243 k-points, bands at 129 k-points) on 4 vCPUs (AMD EPYC), summing to 40 s.", "r²SCAN single point with band energies (120 atoms, 1 k-point, bands at 11 k-points): 1.7 min on 16 vCPUs (AMD EPYC).", "r²SCAN+SOC single point with band energies, 3 runs (5 atoms): from 8 s (147 k-points, bands at 9 k-points) to 10 s (24 k-points, bands at 6 k-points) on 4 vCPUs (AMD EPYC), summing to 27 s.", "The learned potential PET-MAD, first guess at the structure, which DFT may not use (5 atoms): 16 s on 4 vCPUs (AMD EPYC).", "The learned potential PET-MAD, relaxations of the shaken end members, with the choice of their supercell (120 atoms): 65 s on 4 vCPUs (AMD EPYC).", "HSE06 single point with band energies, 4 runs (5 atoms, bands at 6 k-points): from 16 s (24 k-points) to 20 s (147 k-points) on 16 vCPUs (AMD EPYC), summing to 70 s.", "icet and the learned potential PET-MAD, search for a special quasirandom structure, and its relaxation to start DFT from (120 atoms): 63 s on 4 vCPUs (AMD EPYC).", "HSE06 single point with unfolded bands (120 atoms, 1 k-point, bands at 4 k-points): 47 min on 32 vCPUs (AMD EPYC).", "Together these used 27 vCPU-hours.", "Of these, the runs added for a random alloy's supercell (methods run: r²SCAN, a learned potential, HSE06, r²SCAN+SOC) used 27 vCPU-hours.", "A calculation may also rest on runs that weren't added for it.", "Its runs, timed or not, include those on its pure end members."]}}